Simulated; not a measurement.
{"formula": "LaNiPtAl", "space_group": "R3m", "property": "optical response and colour of a metal", "method": {"name": "r²SCAN", "program": "dft", "known_error": "In our tests on 21 metals, its reflectance near 633 nm missed the measured one by 4 percentage points in the median, but by 19 to 28 in copper, TiN and AuAl₂, and in an earlier test by 38 in VN."}, "notes": ["The spectrum is that of independent particles, without local fields or spin–orbit coupling. The free electrons' damping isn't calculated, but taken as 0.1 eV. The transitions between bands are smeared by 0.1 eV, and their lifetimes, which would smooth peaks and dips, are left out.", "A reflectance is a flat surface's at normal incidence, and the colour is that of its mirror reflection in daylight. They and ε are means over polarisations. The film is free-standing and has that mean ε, and the sunlight is AM1.5G. The sphere is far smaller than the wavelength, and a value for a range is a mean over photon energy.", "r²SCAN misplaces the f levels of La, so the transitions from or to them are unreliable.", "The lowest plasmon is taken as the first energy at which ε₁ rises through zero with an ε₂ under 2, or under 5 if that zero is sharp. The strongest peak of energy loss can lie far higher. Over 8 eV ε₁ often grazes zero, so the plasmon can be many eV wide, and another zero could have counted. Its energy hasn't been tested against measurement."], "structure": {"cell": {"a": 4.264, "c": 15.132}, "sites": [["La", "3a", 0, 0, 0], ["Ni", "3a", 0, 0, 0.1994], ["Pt", "3a", 0, 0, 0.7968], ["Al", "3a", 0, 0, 0.5013]], "relaxed_in": "r²SCAN", "starting_structure": "a calculated one from the Alexandria database"}, "values": {"unscreened_plasma_energy_of_free_electrons_eV": 4.95, "least_unscreened_plasma_energy_over_polarisations_eV": 3.94, "polarisation_of_plasmon_and_onset": "across c", "lowest_plasmon_eV": 13.04, "interband_onset_eV": null, "reflectance_percent": {"450 nm": 52, "550 nm": 62, "633 nm": 62, "650 nm": 62}, "permittivity_at_633_nm": {"ε1": -7.2, "ε2": 19}, "interband_ε2": {"0.5 eV": 70, "0.75 eV": 27, "1 eV": 22, "1.25 eV": 24, "1.5 eV": 24, "2 eV": 18, "3 eV": 9.1, "5 eV": 5.5}, "plasmonic_quality_−ε1/ε2_at_633_nm": 0.37, "colour_CIELAB": {"L*": 82, "a*": -2, "b*": 8, "C*": 8}, "sunlight_absorbed_by_an_opaque_piece_percent": 38, "daylight_through_a_10_nm_film_percent": 28, "width_of_hyperbolic_range_eV": 0.0, "absorption_of_a_small_sphere_in_water_um2_per_um3": {"400 to 700 nm": 20, "700 to 1350 nm": 5.7}, "mean_interband_ε2_from_800_to_2500_nm": 29}, "ground_state": {"method": "r²SCAN", "program": "dft", "energy_above_hull_meV_per_atom": 110, "magnetic_order": "none"}, "notes_on_the_results": {"notes": ["The free electrons' plasma energy is 4.95 eV (5.4 across c and 3.9 along c). The plasmon is given for light polarised across c, where the crystal conducts best. That polarisation's ε₁ first rises through zero at 3.70 eV, but with an ε₂ of 5.4 that is too damped to count as a plasmon. The lowest zero that is sharp, or has little loss, is the plasmon at 13.04 eV.", "For light polarised across c, the ε₂ of the transitions between bands is already over 1 at 0.3 eV, the lowest energy that is looked at, so no onset is given. A clear window, in which it stays under 1 just above the plasmon, is looked for only where the plasmon lies under 5 eV.", "At 633 nm, by axis, ε is −11 + 19i across c and 0.48 + 20i along c. Depending on the polarisation, it reflects 66% across c and 53% along c, a contrast of 13 points.", "Between 0.5 and 5 eV, a small sphere of it in water absorbs with its most prominent peak at 3.56 eV, where its cross-section for each volume is 58 μm² per μm³ and ε is −1.9 + 4.8i for the polarisation that absorbs most. By 5 eV that cross-section has risen further, to 72. The sphere's plasmon needs ε₁ near −3.5 and a small ε₂.", "From 6.12 eV to 7.26 eV, ε₁ is negative for one polarisation and positive for another, and that is the widest of several such stretches. But to count as hyperbolic it has to be larger in size than ε₂ in both, and no such range is 0.05 eV wide. Within that stretch it comes nearest at 6.38 eV, where ε is −0.59 + 4.2i across c and 0.73 + 5.1i along c."]}, "run_times": {"this_property": ["r²SCAN single point with independent-particle optics (4 atoms, 700 k-points, 175-point k-mesh for the optics, 72 bands, k·p interpolation between the k-points): 60 s on 4 vCPUs (Intel Xeon)."]}}